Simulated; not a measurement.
{"formula": "Y2O3", "space_group": "Ia-3", "property": "band gap", "method": {"name": "HSE06, without phonons or spin–orbit coupling, but for the values that name the coupling", "program": "our DFT code"}, "notes": ["HSE06's band edges were sought on its k-mesh, at points where the ground state's bands lie at or near their edges, and where its own levels pointed to a narrower gap. So a place that symmetry doesn't fix is usually taken from those bands, and is only rough.", "Coordinates of k are in the reciprocal axes of the conventional cell."], "caution": "The crystal's structure or ground state is in some doubt; see the notes after the results.", "structure": {"cell": {"a": 10.61}, "sites": [["Y", "8a", 0, 0, 0], ["Y", "24d", 0.2825, 0, 0.25], ["O", "48e", 0.0983, 0.1408, 0.6299]], "relaxed_in": "r²SCAN", "starting_structure": "a measured one from the Crystallography Open Database"}, "values": {"band_gap_eV": 5.65, "gap_type": "indirect, but nearly direct", "valence_top_at": "near k = (0.53, 0, 0)", "conduction_bottom_at": "Γ", "least_direct_gap_eV": 5.68, "least_direct_gap_at": "Γ", "band_gap_with_spin_orbit_eV": 5.65}, "measured": ["The measured optical gap is 5.61 eV, at an unstated temperature, from a Tauc plot, on a polycrystal, taken here to be of the form with space group Ia-3 (Yang et al., Journal of Advanced Ceramics, 2022).", "Another published value of the optical gap is 5.9 eV, at an unstated temperature, by optical absorption, on a polycrystalline film, taken here to be of the form with space group Ia-3 (Liang et al., arXiv:2003.10096, 2020).", "A measured optical gap includes the effect of vibrations, which usually narrow it, by as much as 1 eV in the widest gaps. The exciton's binding lowers it too, and only some calculations include that. It can lie above a calculated one where the gap is indirect or forbidden, or where it is read from a Tauc plot, which depends on the kind of transition that is assumed.", "Measured: band gap 5.6 eV (approximate).", "Measured: band gap 5.6 eV (cubic).", "Measured: band gap 5.7 eV.", "Measured: band gap 5.6 eV (approximate value).", "Measured: optical gap 5.61 eV (polycrystal, Tauc analysis of the UV absorption edge)."], "ground_state": {"method": "r²SCAN", "program": "our DFT code", "energy_above_hull_meV_per_atom": 0, "band_gap_eV": 4.67, "magnetic_order": "none"}, "notes_on_the_results": {"notes": ["Spin–orbit coupling doesn't change the gap in r²SCAN on this structure, and so is taken not to change HSE06's.", "The remaining notes are on the crystal's structure and ground state.", "Only estimates put some other structures of this formula higher, so one may still be lower. They rest partly on a stored DFT result in ABINIT's r²SCAN, shifted by a fit to the scale of our DFT code's r²SCAN, and partly on structures that a learned potential relaxed, and DFT didn't."], "on_the_method": {"known_error": "In our tests on crystals other than halides to which it gave 4 to 6 eV, HSE06 missed 14 measured band gaps by 0.4 eV on average, nearly always too narrow, and 28 edges of absorption by as much, either way."}}, "run_times": {"this_property": ["Our DFT code, HSE06 single point with band energies (40 atoms, 2×2×2 k-mesh, bands at 1 k-point): 2.1 min on 16 vCPUs (Intel Xeon).", "Our DFT code, r²SCAN+SOC single point with band energies (40 atoms, 3×3×3 k-mesh, with a search for the band edges): 24 min on 16 vCPUs (Intel Xeon).", "Together these used 7.1 vCPU-hours.", "Of these, the runs added for a study of the band edges with spin–orbit coupling used 6.5 vCPU-hours."]}}